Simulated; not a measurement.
{"formula": "BaNp2F8", "space_group": "C2/m", "property": "orbital make-up of the electronic states", "method": {"name": "r²SCAN+U (U = 1 eV on Np), with Löwdin's projections of the states", "program": "dft", "known_error": "We haven't tested it with a U on an f shell, and without a U another choice of orbitals often changes a share by 10 to 60% of itself, and typically moves a centre by 0.1 eV, or by 0.3 for an early metal's d and 0.7 for a metal's p."}, "notes": ["The DFT code projects the states on free atoms' orbitals, made orthogonal by Löwdin's method, and our own script averages over energy, so counts and shares are approximate.", "A shell's centre is the mean energy of the middle 80% of its filled states, over all its element's atoms, and its marks are the means around their 10% and 90% points. Its count includes its share of the bonds, so a formally empty shell has one too.", "What a shell has below the lowest energy that is counted, as in the 2s bands of N, O and F, is left out, so its count can be short.", "Energies are from the valence-band top, and states are counted down to −12 eV, or −17 for Ba 5p. A shell may have gaps between its marks, so its centre is a mean and needn't be a level. Weight in a distant band can pull a mark far out, and the centre too.", "The U lowers the filled states of the shell that it acts on and raises the empty ones, so these figures depend on its size.", "In reality the 5f states of Np are much changed by spin–orbit coupling and by correlation, which are left out, so their figures are only a rough guide.", "The shares of the highest filled and the lowest empty state are means over any states that are degenerate with them. Those within 0.3 eV can differ, since a flatter band nearby can outweigh that state.", "The rest of the states lies in shells that aren't named, such as most elements' outer s, or in no orbital, as between the atoms. At the lowest empty state it is so large that the named shells are a poor description. Most metals' empty p shells aren't projected on, so their neighbours' counts and shares take in part of that weight.", "The empty d shell of Ba is projected on for the shares, and not for the counts.", "The d shells of Ba and Np are wide enough to take in part of the neighbours' states, so their weight in the filled states can be too high.", "These states are calculated without spin–orbit coupling, which would split Ba 5p.", "The remaining notes are on the crystal's structure and ground state.", "The ground state's moments on neptunium are the spins alone, without the orbital moments that spin–orbit coupling brings. The real moments on neptunium, and their order, may be quite different, or they may vanish.", "With spin–orbit coupling a gap in r²SCAN+U is usually too narrow, so it needn't be nearer the real one than the gap without.", "r²SCAN+U can choose the wrong magnetic order, or give one to a crystal that really has none."], "caution": "The crystal's structure or ground state is in some doubt; see the notes after the results.", "structure": {"cell": {"a": 7.294, "b": 10.986, "c": 4.411, "beta": 101.62}, "sites": [["Ba", "2a", 0, 0, 0], ["Np", "4h", 0, 0.3235, 0.5], ["F", "4g", 0, 0.2445, 0], ["F", "4i", 0.3761, 0, 0.2076], ["F", "8j", 0.187, 0.1372, 0.5723]], "relaxed_in": "r²SCAN+U (U = 1 eV on Np)", "starting_structure": "a calculated one from the Alexandria database"}, "values": {"filled_shells": {"Ba 5p": {"electrons_per_atom": 5.9, "centre_eV": -13.02, "lower_mark_eV": -13.1, "upper_mark_eV": -12.2}, "Np 6d": {"electrons_per_atom": 0.9, "centre_eV": -6.51, "lower_mark_eV": -7.0, "upper_mark_eV": -5.5}, "Np 5f": {"electrons_per_atom": 4.2, "centre_eV": -0.13, "lower_mark_eV": -2.1, "upper_mark_eV": 0.0}, "F 2p": {"electrons_per_atom": 5.5, "centre_eV": -5.74, "lower_mark_eV": -6.8, "upper_mark_eV": -4.9}}, "shares_within_0.3_eV_of_the_valence_band_top_percent": {"Np 5f": 96, "F 2p": 3}, "shares_within_0.3_eV_of_the_conduction_band_bottom_percent": {"Np 5f": 93, "Np 6d": 3, "F 2p": 2, "Ba 5d": 1, "the rest": 1}, "shares_of_the_highest_filled_state_percent": {"Np 5f": 95, "F 2p": 4, "Np 6d": 1}, "shares_of_the_lowest_empty_state_percent": {"Np 5f": 47, "Np 6d": 10, "F 2p": 2, "Ba 5d": 1, "the rest": 41}}, "ground_state": {"method": "r²SCAN+U", "program": "dft", "energy_above_hull_meV_per_atom": 33, "magnetic_order": "antiferromagnetic"}, "notes_on_the_results": {"notes": ["The highest energy at which Ba 5p holds most of the states is −12.91 eV, and the next band begins 5.70 eV above that.", "The remaining notes are on the crystal's structure and ground state.", "The electrons with a U may settle in several states, and this is the lowest that a search found in this cell."]}, "run_times": {"this_property": ["r²SCAN+U single point with density of states, 2 runs (22 atoms, 75 k-points, 700-point k-mesh for the density of states, spin-polarised): 2.0 to 2.5 min each on 16 vCPUs (Intel Xeon).", "Of these, the runs added for the analysis of the shells (methods run: r²SCAN+U) used 32 vCPU-minutes.", "Of these, the runs added for the analysis of the band edges (methods run: r²SCAN+U) used 41 vCPU-minutes.", "A calculation may also rest on runs that weren't added for it."]}}